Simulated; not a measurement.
{"reaction": "MoO2(NMe2)2 → MoO2H(NMe2) + MeN=CH2", "what": "β-Hydride elimination from NMe2 in bis(dimethylamido)dioxomolybdenum, in the gas", "ligands": {"NMe2": "dimethylamido"}, "about": "Each species is calculated as one uncharged molecule in vacuum, in its lowest form found, whatever its form in a real solid, liquid or vapour. Molecules are chosen to fill series, and some have never been made.", "series": ["β-Hydride elimination from NMe2 in MO2(NMe2)2, in the gas", "β-Hydride elimination from X in MoO2X2, in the gas"], "method": {"program": "The DFT code, in Gaussian basis sets, with all electrons and scalar relativity (X2C).", "structures": "Shapes, conformers and spins were searched with the learned potential OrbMol-v2. The lowest few of each spin were then relaxed in PBE0-D3(BJ), which also gave the harmonic vibrations. That used x2c-TZVPPall on C and H, and the energies' basis on other atoms.", "energies": "Single points on those structures, each with a search for lower electronic states, in x2c-TZVPPall (quadruple zeta from K on) with added diffuse functions, and with no counterpoise correction. Open shells are unrestricted, and so is a singlet where that lowers it. Each species has the spin that is lowest in ωB97M-V, which is the main method. ωB97M(2) is a double hybrid.", "CCSD(T)": "On restricted Hartree–Fock orbitals, in x2c-TZVPPall, plus MP2's change on going to x2c-QZVPPall with added diffuse functions. Hf to Hg instead have cc-pwCVTZ-PP and cc-pwCVQZ-PP, with core potentials. The valence is correlated, with any shells just under it, and the rest is frozen. It isn't extrapolated to a complete basis.", "thermal_terms": "An ideal gas at 1 bar, of rigid rotors with PBE0-D3(BJ)'s unscaled harmonic vibrations. The entropy of modes under about 100 cm⁻¹ is damped by Grimme's formula. Only one conformer counts, so entropies and free energies of floppy molecules are rough. All the methods share these terms, and the spin–orbit shift.", "charges_and_bond_orders": "Intrinsic charges and spin populations come from the DFT code's own form of intrinsic atomic orbitals, and bond orders are Wiberg–Mayer indices in similar orbitals.", "spin_orbit_coupling": "Its shift is that of self-consistent two-component PBE0, in a triple-zeta basis with spin–orbit core potentials on heavy atoms. A light degenerate radical has its first-order lowering instead, and a free F, Cl or Br atom has its hydride's shift plus that lowering (an atom's from the DFT code's built-in PBE atom)."}, "check_against_measurements": "This kind of step is unchecked, as the check had no such case. On 16 measured enthalpies of reductive elimination (of H2, CH4, SiH4 or a halogen, mostly from groups 13 and 14), ωB97M-V is off by a mean of 11 kJ/mol (3.7%), and passes the marks that were set beforehand.", "check_of_the_search": "Of 139 random reactions that were searched again, with 2.5 times the effort and other random starts, 0 of 263 species and 2 of 32 saddles came out over 4 kJ/mol lower. The largest fall in a barrier was 41 kJ/mol (13%). The reaction enthalpies moved by a mean of 0.1 kJ/mol (0.04%). That leaves out 1 whose repeat hadn't ended.", "products_less_reactants": {"enthalpy_at_298_K_kJ_per_mol": {"ωB97M-V": 161.3, "PBE0-D3(BJ)": 181.4, "r²SCAN-D4": 179.7, "ωB97M(2)": 168.3, "CCSD(T)": 162.9}, "agreement": "The 5 values agree on its sign. They span 20 kJ/mol, or 13% of ωB97M-V's.", "its_parts_kJ_per_mol": {"ωB97M-V electronic energy": 178.2, "spin–orbit shift": 0.0, "PBE0-D3(BJ) zero-point energy": -16.8, "heating to 298 K": -0.1}, "PBE0-D3(BJ)_entropy_at_298_K_J_per_mol_K": 175, "ωB97M-V_Gibbs_energy_at_1_bar_kJ_per_mol": {"298 K": 109, "500 K": 72, "700 K": 35}, "D3(BJ)_dispersion's_part_of_PBE0's_value_kJ_per_mol": 15.6}, "barrier": {"path": "One step, in the reactant's spin, in which a hydrogen moves from the ligand's β carbon to the centre, through a four-membered ring. No other mechanism was searched, and one may be faster.", "search": "It's the lowest found in 24 tries with the learned potential OrbMol-v2, refined in PBE0-D3(BJ). Only the potential's own saddle, which lies close by, was followed downhill to both sides.", "check_against_measurements": "This reaction counts as unchecked, as the check had too few cases like it. A check on 9 measured activation energies (of β-hydride elimination from alkyls of B, Al and Ga, and of the decay of SiH4, Si2H6 and GeH4) missed its marks, as only 5 gave a saddle in PBE0. With ωB97M-V added for such saddles, 9 of the same cases give one, and ωB97M-V is off by a mean of 10 kJ/mol (6.3%), and most on Si2H6, whose saddle lies under its products. Its changes between like molecules are 83% off, and too few are clear for a verdict.", "from_the_separate_reactants_to_the_saddle_without_tunnelling": {"enthalpy_at_298_K_kJ_per_mol": {"ωB97M-V": 199.5, "PBE0-D3(BJ)": 202.9, "r²SCAN-D4": 190.7, "ωB97M(2)": 195.7, "CCSD(T)": 192.5}, "agreement": "The 5 values agree on its sign. They span 12 kJ/mol, or 6% of ωB97M-V's.", "its_parts_kJ_per_mol": {"ωB97M-V electronic energy": 214.3, "spin–orbit shift": 0.0, "PBE0-D3(BJ) zero-point energy": -12.4, "heating to 298 K": -2.4}, "PBE0-D3(BJ)_entropy_at_298_K_J_per_mol_K": -6, "ωB97M-V_Gibbs_energy_at_1_bar_kJ_per_mol": {"298 K": 201, "500 K": 202, "700 K": 203}, "D3(BJ)_dispersion's_part_of_PBE0's_value_kJ_per_mol": -0.7}, "saddle_in_PBE0-D3(BJ)": {"imaginary_wavenumber_cm⁻¹": 248, "breaking": [{"bond": "C–H", "length_Å": 1.782, "order": 0.25}, {"bond": "Mo–N", "length_Å": 2.288, "order": 0.32}], "forming": [{"bond": "Mo–H", "length_Å": 1.793, "order": 0.49}], "moving_hydrogen's_intrinsic_charge_e": -0.21, "centre's_intrinsic_charge_e": 1.54, "atoms_Å": "Mo 0.000 0.000 0.000; O 0.258 -0.840 1.453; O 0.967 1.317 -0.432; C -2.094 0.650 2.300; N -1.499 1.295 1.144; C -2.180 1.245 0.036; H -1.310 0.327 2.980; H -2.705 -0.222 2.034; H -2.730 1.375 2.814; H -1.570 -0.177 -0.848; H -3.188 0.825 -0.021; H -1.881 1.889 -0.787; C 0.927 -0.990 -2.647; N 0.584 -1.330 -1.288; C 0.335 -2.739 -1.101; H 0.084 -1.154 -3.332; H 1.230 0.055 -2.711; H 1.758 -1.619 -2.987; H 0.224 -2.965 -0.041; H -0.572 -3.065 -1.627; H 1.176 -3.318 -1.500"}}, "rates": {"method": "Transition-state theory for this one path, with no tunnelling or recrossing. It's capped where the step or its reverse would outrun the collisions of hard spheres 5 Å across. It's the forward rate alone, in the high-pressure limit, so a small molecule at a reactor's pressure can be far slower, and a surface far faster. The rates aren't checked against measurements, and an error of 10 kJ/mol changes one 8-fold at 300 °C. The methods share their entropies, whose error can be tenfold too, and isn't in the spread.", "200 °C": {"log10_of_the_rate_per_s": {"ωB97M-V": -9.3, "PBE0-D3(BJ)": -9.7, "r²SCAN-D4": -8.3, "ωB97M(2)": -8.9, "CCSD(T)": -8.6}, "spread_across_methods_in_powers_of_ten": 1.3, "in_ωB97M-V": {"set_by": "the saddle", "ΔH_kJ_per_mol": 199, "log10_of_the_prefactor_of_exp(−ΔH/RT)_per_s": 12.6}}, "300 °C": {"log10_of_the_rate_per_s": {"ωB97M-V": -5.4, "PBE0-D3(BJ)": -5.7, "r²SCAN-D4": -4.6, "ωB97M(2)": -5.0, "CCSD(T)": -4.8}, "spread_across_methods_in_powers_of_ten": 1.1, "in_ωB97M-V": {"set_by": "the saddle", "ΔH_kJ_per_mol": 199, "log10_of_the_prefactor_of_exp(−ΔH/RT)_per_s": 12.7}}, "400 °C": {"log10_of_the_rate_per_s": {"ωB97M-V": -2.6, "PBE0-D3(BJ)": -2.9, "r²SCAN-D4": -1.9, "ωB97M(2)": -2.3, "CCSD(T)": -2.1}, "spread_across_methods_in_powers_of_ten": 0.9, "in_ωB97M-V": {"set_by": "the saddle", "ΔH_kJ_per_mol": 198, "log10_of_the_prefactor_of_exp(−ΔH/RT)_per_s": 12.8}}}, "species": [{"species": "MoO2(NMe2)2", "name": "bis(dimethylamido)dioxomolybdenum", "formula": "C4H12MoN2O2", "spin": "singlet", "starts_relaxed": {"by the learned potential": 32, "by DFT, until clearly higher": 1}, "in_PBE0-D3(BJ)": {"bonds_to_the_centre": [{"ligand": "O", "count": 2, "distances_Å": {"Mo–O": 1.69}, "bond_order": 1.73, "relaxed_force_constant_N_per_m": 775, "ligand's_intrinsic_charge_e": -0.61}, {"ligand": "NMe2", "count": 2, "distances_Å": {"Mo–N": 1.933}, "bond_order": 0.91, "relaxed_force_constant_N_per_m": 378, "ligand's_intrinsic_charge_e": -0.22}], "angles_degrees": {"N–Mo–N": [109], "N–Mo–O": [108], "O–Mo–O": [116]}, "centre's_charge_e": {"intrinsic": 1.66, "Bader": 2.54}, "dipole_moment_D": 4.7, "highest_filled_level_eV": -6.52, "orbital_gap_eV": 5.05, "zero_point_energy_kJ_per_mol": 447.7, "entropy_at_298_K_J_per_mol_K": 458, "strongest_harmonic_infrared_bands_[cm⁻¹,km/mol]": [[583, 112], [990, 230], [1003, 427], [2997, 324], [3044, 118]], "atoms_Å": "Mo 0.000 0.000 0.000; O 0.717 -0.551 1.428; O 0.715 1.351 -0.722; C -2.600 -0.200 1.443; N -1.838 0.446 0.400; C -2.609 1.384 -0.382; H -1.959 -0.839 2.050; H -3.407 -0.814 1.023; H -3.057 0.549 2.101; H -3.417 0.878 -0.926; H -3.066 2.139 0.269; H -1.976 1.898 -1.105; C 0.031 -1.240 -2.711; N 0.049 -1.446 -1.282; C 0.005 -2.838 -0.899; H -0.907 -1.600 -3.153; H 0.141 -0.183 -2.950; H 0.856 -1.786 -3.185; H 0.095 -2.944 0.182; H -0.935 -3.308 -1.217; H 0.830 -3.389 -1.366"}}, {"species": "MoO2H(NMe2)", "name": "(dimethylamido)hydridodioxomolybdenum", "formula": "C2H7MoNO2", "spin": "singlet", "starts_relaxed": {"by the learned potential": 24, "by DFT, until clearly higher": 1}, "in_PBE0-D3(BJ)": {"bonds_to_the_centre": [{"ligand": "O", "count": 2, "distances_Å": {"Mo–O": 1.682}, "bond_order": 1.77, "relaxed_force_constant_N_per_m": 809, "ligand's_intrinsic_charge_e": -0.58}, {"ligand": "H", "count": 1, "distances_Å": {"Mo–H": 1.716}, "bond_order": 0.76, "relaxed_force_constant_N_per_m": 212, "ligand's_intrinsic_charge_e": -0.25}, {"ligand": "NMe2", "count": 1, "distances_Å": {"Mo–N": 1.909}, "bond_order": 1.04, "relaxed_force_constant_N_per_m": 405, "ligand's_intrinsic_charge_e": -0.11}], "angles_degrees": {"H–Mo–N": [103], "H–Mo–O": [106], "N–Mo–O": [113], "O–Mo–O": [115]}, "centre's_charge_e": {"intrinsic": 1.52, "Bader": 2.38}, "dipole_moment_D": 5.2, "highest_filled_level_eV": -7.93, "orbital_gap_eV": 5.7, "zero_point_energy_kJ_per_mol": 251.7, "entropy_at_298_K_J_per_mol_K": 373, "strongest_harmonic_infrared_bands_[cm⁻¹,km/mol]": [[1008, 371], [1042, 90], [1924, 126], [3021, 85], [3079, 32]], "atoms_Å": "Mo 0.000 0.000 0.000; O 0.764 0.636 1.357; O -0.066 1.039 -1.321; H -1.627 -0.276 0.469; C 1.314 -2.609 0.480; N 0.621 -1.746 -0.456; C 0.604 -2.264 -1.809; H 0.801 -3.574 0.547; H 2.341 -2.790 0.146; H 1.341 -2.160 1.472; H 1.624 -2.442 -2.166; H 0.062 -3.215 -1.838; H 0.113 -1.565 -2.485"}}, {"species": "MeN=CH2", "name": "N-methylmethanimine", "formula": "C2H5N", "smiles": "C=NC", "spin": "singlet"}], "run_times": ["search over shapes, conformers and spins, with the learned potential OrbMol-v2, 3 runs (8 to 21 atoms): 23 to 158 s each on 4 vCPUs (AMD EPYC).", "PBE0-D3(BJ) relaxations and vibrations, in the DFT code, 2 runs (13 to 21 atoms): 140 to 337 s each on 8 vCPUs (AMD EPYC).", "single points in four functionals, with PBE0's charges and bond orders, in the DFT code, 3 runs (13 to 21 atoms): 56 to 187 s each on 8 vCPUs (AMD EPYC).", "PBE0-D3(BJ) relaxations and vibrations, in the DFT code (8 atoms): 34 s on 4 vCPUs (AMD EPYC).", "single points in four functionals, with PBE0's charges and bond orders, in the DFT code (8 atoms): 23 s on 4 vCPUs (AMD EPYC).", "PBE0 single points without and with spin–orbit coupling, in the DFT code, 2 runs (21 atoms): 21 to 28 s each on 8 vCPUs (AMD EPYC).", "CCSD(T) in a triple-zeta basis, and MP2 in a quadruple-zeta one, in the DFT code, 2 runs (21 atoms): 498 to 619 s each on 32 vCPUs (AMD EPYC).", "PBE0 single points without and with spin–orbit coupling, in the DFT code, 2 runs (8 to 13 atoms): 4 to 12 s each on 4 vCPUs (AMD EPYC).", "CCSD(T) in a triple-zeta basis, and MP2 in a quadruple-zeta one, in the DFT code (13 atoms): 93 s on 16 vCPUs (AMD EPYC).", "CCSD(T) in a triple-zeta basis, and MP2 in a quadruple-zeta one, in the DFT code (8 atoms): 6 s on 8 vCPUs (AMD EPYC).", "search for the saddle point, with the learned potential OrbMol-v2 (21 atoms): 407 s on 4 vCPUs (AMD EPYC).", "PBE0-D3(BJ) saddle search and vibrations, in the DFT code (21 atoms): 346 s on 8 vCPUs (AMD EPYC)."]}